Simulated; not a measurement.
{"formula": "CeReH9", "space_group": "P6_3/mmc", "property": "band gap", "method": {"name": "HSE06, without phonons or spin–orbit coupling", "program": "dft", "known_error": "In our tests HSE06 closed several narrow gaps, of up to 0.3 eV, and an optical one of 0.75 eV. A zero can also be false where the real crystal has a lower symmetry."}, "notes": ["The remaining notes are on the crystal's structure and ground state.", "r²SCAN leaves the 4f electron of trivalent Ce at the Fermi level, which can make an insulator a metal. A partly filled 4f shell has several states in r²SCAN, and a calculation can end in one that is up to 0.1 eV per atom above the lowest.", "r²SCAN can give a metal moments that are too large, or that the real one lacks, and can choose the wrong order."], "caution": "Some of these results are doubtful; see the notes after them.", "structure": {"cell": {"a": 4.938, "c": 8.862}, "sites": [["Ce", "2a", 0, 0, 0], ["Re", "2c", "1/3", "2/3", 0.25], ["H", "6h", 0.1353, 0.2706, 0.25], ["H", "12k", 0.4751, 0.9502, 0.1141]], "relaxed_in": "r²SCAN", "starting_structure": "a guess, made by putting other elements into another crystal's structure, and relaxing or resizing it with learned potentials"}, "values": {"band_gap_eV": 0.0}, "ground_state": {"method": "r²SCAN", "program": "dft", "energy_above_hull_meV_per_atom": 0, "band_gap_eV": 0.0, "band_gap_with_spin_orbit_eV": 0.0, "magnetic_order": "ferromagnetic"}, "notes_on_the_results": {"notes": ["The valence and conduction bands overlap, by at least 0.40 eV.", "Neither spin has a gap at the Fermi level in HSE06.", "HSE06's state is the lower of two that were found with the d or f orbitals filled differently, by 2 meV per atom."]}, "run_times": {"this_property": ["HSE06 single point with band energies, 2 runs (22 atoms, 108 k-points, bands at 4 k-points, spin-polarised): 2.3 to 5.0 min each on 16 vCPUs.", "PBEsol+U single point, 3 runs (22 atoms, 18 k-points, spin-polarised): 7 to 36 s each on 4 vCPUs (Intel Xeon), summing to 57 s.", "PBEsol+U search for the lowest filling of the orbitals (22 atoms, 18 k-points, spin-polarised, light settings): 17 s on 4 vCPUs (Intel Xeon).", "Together these used 2.1 vCPU-hours."]}}